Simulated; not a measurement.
{"formula": "C14H12BBrF4O2", "space_group": "P-1", "property": "relaxed structure and formation energy", "method": {"name": "r²SCAN+rVV10", "program": "dft", "known_error": "On molecular and organic crystals with hydrogen in our tests, none with a Hubbard U, it put 14 formation energies 0.1 eV per atom below their measured enthalpies, and made volumes 5% too small, on average. Its competing phases and elements may have used any of our builds. Put on one zero, their energies agreed within 0.13 meV per atom in nine of ten, but about one magnetic run in fifty ended in another state."}, "notes": ["The hull is built from a list of measured and predicted phases of these elements, in the same method. Most of those were relaxed by a learned potential and then loosely by DFT, which in a few left the potential's cell as it was.", "The formation energy leaves out zero-point energy, which matters with so much hydrogen.", "The cohesive energy is relative to free atoms, and not to free molecules.", "An organic compound can lie far above the hull and still keep, since its bonds change only over high barriers.", "The groups are judged by their atoms' distances, and leave out bonds to metals.", "A label such as C1 counts that element's sites, in the structure's order.", "Our list of phases has no other structure of this formula, so none was compared.", "In a crystal of molecules, the gap in r²SCAN+rVV10 was typically 35 to 45% narrower than by G₀W₀ in our tests."], "structure": {"cell": {"a": 7.96, "b": 9.83, "c": 10.016, "alpha": 88.87, "beta": 72.57, "gamma": 67.4}, "sites": [["C", "2i", 0.032, 0.3326, 0.1408], ["C", "2i", 0.053, 0.4584, 0.69], ["C", "2i", 0.0762, 0.5821, 0.7319], ["C", "2i", 0.0919, 0.5775, 0.2186], ["C", "2i", 0.1758, 0.9304, 0.7264], ["C", "2i", 0.1735, 0.3717, 0.0512], ["C", "2i", 0.183, 0.0253, 0.8242], ["C", "2i", 0.1705, 0.3733, 0.5508], ["C", "2i", 0.2043, 0.4926, 0.0908], ["C", "2i", 0.2735, 0.7801, 0.7287], ["C", "2i", 0.2798, 0.9683, 0.9206], ["C", "2i", 0.2724, 0.1504, 0.4083], ["C", "2i", 0.3755, 0.7189, 0.8203], ["C", "2i", 0.3744, 0.8162, 0.9195], ["H", "2i", 0.0082, 0.2381, 0.1108], ["H", "2i", 0.0965, 0.9732, 0.6534], ["H", "2i", 0.1179, 0.6696, 0.252], ["H", "2i", 0.1117, 0.1439, 0.8238], ["H", "2i", 0.2609, 0.3061, 0.9507], ["H", "2i", 0.21, 0.0704, 0.4053], ["H", "2i", 0.2699, 0.2151, 0.319], ["H", "2i", 0.2859, 0.0415, 0.9967], ["H", "2i", 0.3176, 0.5199, 0.0215], ["H", "2i", 0.4193, 0.095, 0.4103], ["H", "2i", 0.4478, 0.774, 0.9959], ["H", "2i", 0.4528, 0.6001, 0.8134], ["B", "2i", 0.4013, 0.7828, 0.2862], ["O", "2i", 0.1562, 0.2451, 0.5386], ["O", "2i", 0.266, 0.4207, 0.458], ["Br", "2i", 0.2652, 0.642, 0.5994], ["F", "2i", 0.2006, 0.8395, 0.341], ["F", "2i", 0.4692, 0.6421, 0.2117], ["F", "2i", 0.4585, 0.878, 0.1959], ["F", "2i", 0.4785, 0.7683, 0.3977]], "relaxed_in": "r²SCAN+rVV10", "before_relaxation": {"source": "a measured one from the Crystallography Open Database", "space_group": "P-1", "cell": {"a": 8.157, "b": 10.085, "c": 10.157, "alpha": 89.16, "beta": 72.82, "gamma": 66.61}, "sites": [["C", "2i", 0.0334, 0.3354, 0.1452], ["C", "2i", 0.0564, 0.4571, 0.6875], ["C", "2i", 0.0756, 0.5798, 0.7293], ["C", "2i", 0.0851, 0.5767, 0.2231], ["C", "2i", 0.1668, 0.921, 0.7212], ["C", "2i", 0.1721, 0.3728, 0.0574], ["C", "2i", 0.1738, 0.0181, 0.8129], ["C", "2i", 0.1758, 0.3713, 0.5502], ["C", "2i", 0.1978, 0.4921, 0.0975], ["C", "2i", 0.2658, 0.7746, 0.7265], ["C", "2i", 0.2731, 0.9671, 0.9061], ["C", "2i", 0.2875, 0.1478, 0.4126], ["C", "2i", 0.3686, 0.7195, 0.8168], ["C", "2i", 0.3686, 0.8193, 0.9092], ["H", "2i", 0.0145, 0.2537, 0.1192], ["H", "2i", 0.0974, 0.9536, 0.6579], ["H", "2i", 0.1041, 0.6584, 0.2488], ["H", "2i", 0.1103, 0.1198, 0.8118], ["H", "2i", 0.2488, 0.3166, 0.9702], ["H", "2i", 0.2585, 0.0624, 0.4114], ["H", "2i", 0.2647, 0.2001, 0.3332], ["H", "2i", 0.2757, 0.0346, 0.9688], ["H", "2i", 0.2938, 0.516, 0.0381], ["H", "2i", 0.4198, 0.1164, 0.4067], ["H", "2i", 0.4342, 0.7863, 0.9747], ["H", "2i", 0.436, 0.6178, 0.8154], ["B", "2i", 0.4024, 0.7729, 0.2786], ["O", "2i", 0.168, 0.2432, 0.5406], ["O", "2i", 0.2664, 0.4165, 0.4581], ["Br", "2i", 0.2611, 0.6362, 0.6014], ["F", "2i", 0.2064, 0.8356, 0.3358], ["F", "2i", 0.4588, 0.6422, 0.1989], ["F", "2i", 0.463, 0.8662, 0.1969], ["F", "2i", 0.4798, 0.7461, 0.3872]]}}, "values": {"formation_energy_eV_per_atom": -0.529, "energy_above_hull_meV_per_atom": 224, "cohesive_energy_eV_per_atom": 5.03, "band_gap_eV": 3.95, "gap_is_direct": false, "least_direct_gap_eV": 3.99, "density_g_per_cm3": 1.83, "volume_Å3_per_atom": 10.09, "magnetic_order": "none", "covalent_groups_of_non_metals_per_formula_unit": {"C14H12BrO2": 1, "BF4": 1}, "dimensions_of_bonding": 0, "is_polar": false, "nearest_neighbours_Å": {"C–H": 1.08, "C–O": 1.22, "C–C": 1.38, "B–F": 1.4, "C–Br": 1.93}, "neighbours": {"C1, C4, C5, C6, C7, C9, C11, C13 and C14": "1 H at 1.08 Å and 2 C at 1.38 to 1.40 Å (C–C–C 117 to 121°)", "C2": "3 C (1 at 1.39, 1 at 1.40 and 1 at 1.48 Å)", "C3 and C10": "2 C at 1.38 to 1.39 Å (123 to 125° apart) and 1 Br at 1.93 to 1.96 Å", "C8": "2 O at 1.22 and 1.32 Å (125° apart) and 1 C at 1.48 Å", "C12": "3 H (1 at 1.08 and 2 at 1.09 Å) and 1 O at 1.45 Å", "H1, H2, H3, H4, H5, H6, H7, H8, H9, H10, H11 and H12": "1 C at 1.08 to 1.09 Å", "B": "4 F (2 at 1.40 and 2 at 1.41 Å)", "O1": "2 C at 1.32 and 1.45 Å (117° apart)", "O2": "1 C at 1.22 Å", "Br": "2 C at 1.93 and 1.96 Å (98° apart)", "F1, F2, F3 and F4": "1 B at 1.40 to 1.41 Å"}, "lowest_mixture_of_other_formulas": [{"formula": "C", "share_of_atoms": 0.368}, {"formula": "(H3O)BF4", "space_group": "P-1", "share_of_atoms": 0.265, "formation_energy_eV_per_atom": -2.172, "structure_is_from": "the Materials Project"}, {"formula": "CH4", "space_group": "I-43m", "share_of_atoms": 0.221, "formation_energy_eV_per_atom": -0.258, "structure_is_from": "the Materials Project"}, {"formula": "(H3O)Br", "space_group": "R3m", "share_of_atoms": 0.147, "formation_energy_eV_per_atom": -0.827, "structure_is_from": "the Materials Project"}], "energy_above_that_mixture_meV_per_atom": 224}, "measured": ["Measured at 103 K: a = 8.157 Å, b = 10.085 Å, c = 10.157 Å, α = 89.16°, β = 72.82° and γ = 66.61° (Cavallo et al., IUCrJ, 2017; COD 1546017). The relaxed volume is 5.7% smaller. In the measured cell, the relaxed fractional coordinates put every atom but H within 0.25 Å of its measured place, and every H within 0.40 Å. A measured place of H is often rough, above all where it was found with X-rays, which hardly see H and put it too near the atom that it is bonded to."], "notes_on_the_results": {"notes": ["DFT reaches this structure both by itself and after a learned potential has taken the relaxation's first steps. No distortion of lower symmetry was looked for, except any that an order of spins or orbitals brings, so the crystal may be unstable against one.", "Its volume ends 6% smaller than in the measured structure from which it began. The calculation leaves out thermal and zero-point expansion.", "The strongest bonds, judged by their lengths, form separate C₁₄H₁₂O₂Br and BF₄ groups, and the shortest contact between those is H–F at 2.22 Å. Between atoms other than H it is C–F at 2.80 Å.", "The formation energy is relative to graphite, H₂ molecules, α-rhombohedral B, O₂ molecules, solid Br₂ and F₂ molecules.", "No moments survive from a start with parallel spins.", "The band gap is indirect, from a point near k = (0.45, 0.3, −0.26) to Γ. The least direct gap lies at the zone-boundary point k = (0.5, 0.5, 0.5). Here k is in the reciprocal axes of the conventional cell."]}, "run_times": {"relaxation_and_ground_state": ["The learned potential PET-MAD, first guess at the structure, which DFT may not use (68 atoms): 43 s on 4 vCPUs (AMD EPYC).", "r²SCAN+rVV10 single point, 2 runs (68 atoms, 18 k-points, spin-polarised): 32 to 43 s each on 16 vCPUs (Intel Xeon).", "r²SCAN+rVV10 relaxation, 3 runs (68 atoms): from 64 s (60 k-points, 2 steps) to 2.2 min (12 k-points, 15 steps) on 16 vCPUs (Intel Xeon), summing to 4.9 min.", "r²SCAN+rVV10 single point with band energies, 3 runs (68 atoms, 18 k-points): from 26 s (bands at 15 k-points) to 53 s (bands at 77 k-points) on 16 vCPUs (Intel Xeon), summing to 2.0 min.", "Together these used 2.2 vCPU-hours."]}}